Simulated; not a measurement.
{"formula": "Cs3Tl(SeO4)2", "space_group": "P-3m1", "property": "orbital make-up of the electronic states", "method": {"name": "r²SCAN, with Löwdin's projections of the states", "program": "our DFT code", "known_error": "In our tests on 61 crystals, our DFT code and VASP agreed within 0.05 eV on a centre and 1 point on a share nine times in ten, but another choice of orbitals often changes a share by 10 to 60% of itself, and typically moves a centre by 0.1 eV, or by 0.3 for an early metal's d and 0.7 for a metal's p."}, "notes": ["Our DFT code projects the states on free atoms' orbitals, made orthogonal by Löwdin's method, and our own script averages over energy, so counts and shares are approximate.", "A shell's centre is the mean energy of the middle 80% of its filled states, over all its element's atoms, and its marks are the means around their 10% and 90% points. Its count includes its share of the bonds, so a formally empty shell has one too.", "What a shell has below the lowest energy that is counted, as in the 2s bands of N, O and F, is left out, so its count can be short.", "Energies are from the valence-band top, and states are counted down to −12 eV, or −17 for Cs 5p and Tl 6s. A shell may have gaps between its marks, so its centre is a mean and needn't be a level. Weight in a distant band can pull a mark far out, and the centre too.", "The shares of the highest filled and the lowest empty state are means over any states that are degenerate with them. Those within 0.3 eV can differ, since a flatter band nearby can outweigh that state.", "The rest of the states lies in shells that aren't named, such as most elements' outer s, or in no orbital, as between the atoms. At the lowest empty state it is so large that the named shells are a poor description. Most metals' empty p shells aren't projected on, so their neighbours' counts and shares take in part of that weight.", "The empty d shell of Cs isn't projected on, so the other atoms' shares take in part of that weight.", "These states are calculated without spin–orbit coupling, which would split Cs 5p, Se 4p and Tl 6p.", "The remaining notes are on the crystal's structure and ground state.", "The gap in r²SCAN is typically 20 to 30% too narrow, by our tests.", "With spin–orbit coupling a gap in r²SCAN is usually too narrow, so it needn't be nearer the real one than the gap without."], "structure": {"cell": {"a": 6.445, "c": 8.31}, "sites": [["Cs", "1a", 0, 0, 0], ["Cs", "2d", "1/3", "2/3", 0.3255], ["Tl", "1b", 0, 0, 0.5], ["Se", "2d", "1/3", "2/3", 0.7784], ["O", "2d", "1/3", "2/3", 0.9749], ["O", "6i", 0.1943, 0.8057, 0.7073]], "relaxed_in": "r²SCAN", "starting_structure": "a calculated one from the Alexandria database"}, "values": {"filled_shells": {"Cs 5p": {"electrons_per_atom": 5.9, "centre_eV": -6.11, "lower_mark_eV": -6.4, "upper_mark_eV": -5.2}, "Tl 6s": {"electrons_per_atom": 1.8, "centre_eV": -2.22, "lower_mark_eV": -5.8, "upper_mark_eV": -0.2}, "Tl 6p": {"electrons_per_atom": 0.5, "centre_eV": -4.2, "lower_mark_eV": -7.6, "upper_mark_eV": -1.1}, "Se 4p": {"electrons_per_atom": 1.4, "centre_eV": -4.94, "lower_mark_eV": -6.0, "upper_mark_eV": -3.3}, "O 2p": {"electrons_per_atom": 4.9, "centre_eV": -1.84, "lower_mark_eV": -5.6, "upper_mark_eV": -0.3}}, "shares_within_0.3_eV_of_the_valence_band_top_percent": {"O 2p": 86, "Tl 6s": 11, "the rest": 3}, "shares_within_0.3_eV_of_the_conduction_band_bottom_percent": {"Tl 6p": 39, "O 2p": 22, "Se 4p": 1, "the rest": 38}, "shares_of_the_highest_filled_state_percent": {"O 2p": 77, "Tl 6s": 19, "the rest": 3}, "shares_of_the_lowest_empty_state_percent": {"Tl 6p": 40, "O 2p": 19, "Se 4p": 1, "the rest": 40}}, "ground_state": {"method": "r²SCAN", "program": "our DFT code", "energy_above_hull_meV_per_atom": 10, "magnetic_order": "none"}, "notes_on_the_results": {"notes": ["The highest energy at which Cs 5p holds most of the states is −5.82 eV, and the next band begins 0.10 eV above that."]}, "run_times": {"this_property": ["Our DFT code, r²SCAN single point with density of states (14 atoms, 75 k-points, 700-point k-mesh for the density of states): 20 s on 16 vCPUs (Intel Xeon)."]}}